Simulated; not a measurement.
{"formula": "CeRu2Si2", "space_group": "I4/mmm", "property": "relaxed structure and ground state", "method": {"name": "OFR2", "program": "VASP 6.6.1", "in_general": "The crystal is relaxed with density functional theory in VASP, a plane-wave PAW code, using OFR2, a meta-GGA functional that takes the density's Laplacian in place of the orbitals' kinetic energy, with spin. DFT starts from a learned potential's guess (PET-MAD or PET-OMat) where that lies near the starting structure, and from the starting structure too where the guess goes far. A few collinear magnetic orders are tried wherever a moment survives, and the relaxation keeps the starting symmetry unless such an order lowers it. All this is at 0 K, for perfectly ordered crystals, without zero-point energy, spin–orbit coupling, a Hubbard U or long-range dispersion forces. VASP gives the energies, forces and stresses, and our own optimiser moves the atoms and the cell, with the stress corrected for the finite cutoff. In our tests 14 of 17 magnets with up to four atoms gave a result, for 4 to 38 core-hours each, and most larger ones hadn't after three hours on 16 CPUs. Its stress missed its energy's slope by enough to move the volumes of elemental H, Mn and Fe by 4 to 5%, and its forces on Zr were noisy by up to 0.08 eV/Å. Two elements that it doesn't take here converged in it to energies that seem too low by over 0.1 eV per atom, and a compound could do the same.", "caveats": ["In our tests this functional took one or more elements, which it isn't run on, to energies that seem too low by over 0.1 eV per atom. A compound could do the same."]}, "values": {"volume_Å3_per_atom": 16.73, "density_g_per_cm3": 7.91, "formation_energy_eV_per_atom": -0.85, "band_gap_eV": 0.0, "magnetic_order": "none"}, "structure": {"cell": {"a": 4.172, "c": 9.613}, "sites": [["Ce", "2a", 0, 0, 0], ["Ru", "4d", 0, 0.5, 0.25], ["Si", "4e", 0, 0, 0.3674]], "relaxed_in": "OFR2", "starting_structure": "a measured one from the Crystallography Open Database", "before_relaxation": {"space_group": "I4/mmm", "cell": {"a": 4.185, "c": 9.794}, "sites": [["Ce", "2a", 0, 0, 0], ["Ru", "4d", 0, 0.5, 0.25], ["Si", "4e", 0, 0, 0.3684]]}}, "measured": ["Measured at an unlisted temperature: a = 4.185 Å and c = 9.794 Å (Lejay et al., Journal of Crystal Growth 130, 238, 1993; COD 1527725). The relaxed volume is 2.5% smaller. In the measured cell, the relaxed fractional coordinates put every atom within 0.01 Å of its measured place."], "notes_on_the_results": {"notes": ["Relaxed CeRu₂Si₂: space group I4/mmm, 5 atoms in the primitive cell, 16.73 Å³ per atom, 7.91 g/cm³", "Neighbours: Ce has 8 Ru at 3.18 Å and 8 Si at 3.21 Å [2 more Si at 3.53 Å]. Ru has 4 Si at 2.37 Å, 4 Ru at 2.95 Å and 4 Ce at 3.18 Å. Si has 4 Ru at 2.37 Å, 1 Si at 2.55 Å and 4 Ce at 3.21 Å [1 more Ce at 3.53 Å].", "Formation energy: −0.850 eV per atom, from fcc Ce (space group Fm-3m), hcp Ru (space group P6_3/mmc) and Si (space group Fd-3m).", "Ce's 4f electrons are in the valence. Functionals often place such levels poorly, and we haven't tested OFR2 on them.", "Magnetism: no moments. No lower state came from starting with parallel or opposed spins.", "Band gap (OFR2): none, so it is a metal. The density of states at the Fermi level, averaged over about 0.1 eV, is 1.16 per eV per atom."]}, "run_times": {"this_calculation": ["VASP, OFR2 single point, 9 runs: from 3.3 min (5 atoms, 288 k-points, light settings) to 66 min (10 atoms, 144 k-points, spin-polarised, light settings) on 4 vCPUs (AMD EPYC), summing to 2.2 h.", "The learned potential PET-OMat, finite-difference Hessian to precondition DFT's relaxation (5 atoms): 11 s on 4 vCPUs (AMD EPYC).", "VASP, OFR2 relaxation (5 atoms, 245 k-points, 3 steps): 7.6 min on 4 vCPUs (AMD EPYC).", "VASP, OFR2 single point with band energies (5 atoms, 512 k-points, bands at 153 k-points): 2.6 min on 16 vCPUs (AMD EPYC).", "Together these used 10 vCPU-hours."]}}